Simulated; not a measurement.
{"material": "amorphous SiO₂/largely crystalline HfO₂ with an oxide layer of 75% V and 25% Tc", "family": "dipole layers between amorphous silica and largely crystalline hafnia", "design": {"dopant": "Tc", "codopant": "V", "share": 75}, "added_cations_1e14_per_cm2": {"Tc": 1.81, "V": 5.44}, "method": "Learned potentials made this structure. NEP89 quenched the two films, and PET-MAD relaxed them, and then, with every mass set to 25 u, melted the middle of the stack at 5000 K, held it at 3200 K for 4.5 ps, cooled it to 1400 K in 9 ps and then to 100 K, and relaxed it. r²SCAN at 500 eV (PAW, Γ point, dipole correction) then relaxed it for up to 12 steps, towards 0.12 eV/Å. Atoms tagged 0 stayed where the potentials put them, and those tagged 2 moved as one body. The undoped stacks' and crystalline oxides' values were calculated beforehand in the DFT code, with the same PAW files. A threshold shift is the vacuum step of a blank, which is the same stack with a layer of HfO₂, less this stack's. In trials with Tc alone, no chain of bonds joined the silica to the hafnia in 8 of 11 cells. The shift of such a cell is that of two separate faces with the oxide between them, and not of a bonded gate stack.", "check_against_measurements": "This method missed its check: for six elements, differences between mean shifts were 0.32 V off, where 0.25 was allowed and predicting no change gives 0.44. That supports a large change's direction, and not its size. The other quantities are unchecked. No measured shift was compared for Tc. No measured shift was compared for V.", "limits": "There is no silicon channel, gate metal or fixed charge, and the layer was put at the interface by hand. The potentials have no explicit long-range electrostatics. PET-MAD's energies favour large dipoles more than r²SCAN's do, so it probably exaggerates differences between layers. The slab's free faces can set its gap. The melt's height is fixed by an assumed volume for each oxide, which the added thickness mostly repeats.", "note": "This is one small glass. Its step scatters from glass to glass by 0.6 to 1.2 V, depending on the layer, so only the mean of many is a prediction. A state's shares are as the DFT code divides it among the atoms, and another division would give other shares.", "zero_of_the_shifts": "The blank only adds HfO₂ to HfO₂, which should shift nothing, yet its vacuum step lies 0.26 ± 0.05 V from that of the stack with no layer, for an unknown cause. So the zero of these shifts is unsure by about that much, and those from the blank were mostly more negative than the measured ones. This layer's mean shift is negative from the blank and positive from the stack with no layer, so the calculation doesn't show which way it moves a threshold.", "r2SCAN": {"vacuum_step_hafnia_less_silica_eV": -0.599, "slab_gap_eV": 1.466, "highest_filled_state_shares": {"O": 0.95, "Si": 0.0, "Hf": 0.05, "V": 0.0, "Tc": 0.0}, "lowest_empty_state_shares": {"O": 0.49, "Si": 0.01, "Hf": 0.01, "V": 0.02, "Tc": 0.48}, "threshold_shift_V": -1.786, "largest_force_left_eV_per_angstrom": 0.106, "dopants": {"Tc": {"effective_coordination_number": 3.91, "oxygen_bond_angstrom": 1.71, "share_of_its_oxygens_on_Si": 0.12, "share_of_its_oxygens_on_Hf": 0.38}, "V": {"effective_coordination_number": 3.7, "oxygen_bond_angstrom": 1.705, "share_of_its_oxygens_on_Si": 0.24, "share_of_its_oxygens_on_Hf": 0.43}}, "Si_O_Si_bridges": 44, "oxygens_on_one_Si": 8, "O_O_bonds": 0}, "structure_from_the_learned_potentials": {"cell_angstrom": [10.5, 10.5, 31.0], "elements": "O Si Si Si O O O Si O O O Si Si O Si O Si Si Si O Si O O Si O O O Si Si O O O O O Si O O Si O O Si O O O O Si O O Si O O O O Si O Si O O O Si Si O O Si O O O O O O O O Hf O O Hf O O O O Hf O O Hf Hf O Hf O O O Hf O Hf O O O O O Hf O Hf O O O Hf O O Hf O O Hf Hf O O Hf O O O O Hf Hf O O O O Hf O Hf O O Hf O O O Hf O O O Hf O Hf O O Hf V O O V Tc O Tc O V O O O O V O O O O O O O O O O O O O V O V", "tags": "111000111110010001101110010110011100010110000011001010110000011100100001212122111212211222111112212121112212111121222211221111222212112222221121111111111111111111111111111111", "positions_angstrom": [[5.382, 2.224, 11.82], [4.559, 3.566, 11.59], [6.414, 7.36, 9.355], [1.159, 3.825, 6.177], [6.919, 7.622, 6.193], [6.469, 1.469, 6.414], [10.255, 4.236, 10.16], [9.241, 3.667, 11.288], [1.14, 1.04, 13.186], [9.858, 6.655, 13.763], [4.661, 7.881, 13.331], [8.874, 3.632, 6.502], [10.361, 4.846, 8.678], [4.135, 1.756, 18.735], [3.841, 4.795, 5.981], [1.033, 4.197, 7.764], [7.846, 0.888, 7.091], [8.177, 1.08, 10.182], [4.194, 9.283, 10.237], [4.77, 3.497, 5.582], [6.933, 5.585, 11.87], [9.739, 0.671, 10.343], [2.47, 9.264, 13.169], [8.081, 8.376, 7.076], [1.217, 0.791, 8.414], [8.32, 4.792, 11.972], [1.856, 8.238, 7.594], [3.229, 7.951, 12.583], [0.496, 10.47, 9.609], [8.982, 2.022, 6.796], [10.392, 9.069, 9.046], [5.584, 4.734, 11.945], [5.573, 8.503, 10.074], [6.017, 7.255, 15.633], [2.26, 1.358, 7.311], [3.602, 4.779, 7.58], [3.718, 9.927, 8.804], [10.347, 1.934, 13.604], [2.317, 4.683, 5.388], [8.201, 2.657, 10.555], [5.742, 0.664, 11.99], [7.567, 8.204, 8.636], [1.594, 2.268, 6.162], [10.159, 4.002, 5.551], [4.715, 6.122, 5.659], [6.066, 3.047, 6.465], [4.528, 5.517, 14.431], [7.139, 0.357, 11.185], [0.318, 7.854, 8.07], [0.245, 6.421, 8.844], [1.57, 10.317, 10.835], [8.157, 9.908, 6.535], [5.935, 0.227, 13.511], [4.162, 3.597, 8.522], [10.157, 3.073, 12.482], [5.532, 6.794, 14.18], [7.372, 3.883, 5.941], [3.384, 2.216, 8.123], [7.768, 0.681, 8.677], [3.17, 9.232, 7.428], [5.41, 7.195, 6.669], [4.024, 3.823, 10.09], [6.895, 6.276, 10.418], [1.347, 10.146, 12.433], [5.585, 6.609, 8.184], [2.811, 0.039, 6.534], [3.253, 8.159, 10.967], [9.612, 7.793, 6.949], [8.996, 4.578, 7.825], [4.389, 8.449, 6.737], [5.712, 3.369, 8.037], [2.437, 6.563, 12.878], [4.155, 0.019, 25.183], [6.759, 2.177, 15.215], [5.627, 0.02, 23.798], [5.806, 1.524, 20.157], [2.862, 8.776, 25.555], [8.147, 7.018, 23.604], [4.822, 7.213, 20.61], [8.044, 10.457, 16.537], [2.865, 3.606, 21.506], [8.15, 3.519, 23.605], [6.867, 9.004, 22.028], [4.155, 3.519, 25.186], [6.739, 5.272, 24.09], [4.187, 2.044, 21.395], [3.01, 6.817, 21.488], [5.622, 7.02, 23.796], [0.056, 1.769, 25.606], [0.055, 8.77, 25.608], [0.186, 1.845, 20.187], [2.297, 8.772, 21.729], [8.138, 3.324, 21.486], [6.848, 1.727, 21.929], [1.976, 7.169, 19.65], [2.901, 0.02, 23.597], [5.303, 8.768, 25.611], [4.078, 4.379, 19.277], [9.407, 3.519, 25.186], [8.119, 8.338, 19.904], [1.488, 5.274, 24.084], [9.74, 0.009, 19.617], [6.623, 3.417, 20.006], [9.377, 1.5, 21.683], [1.492, 1.771, 24.083], [0.371, 7.022, 23.793], [6.515, 6.218, 18.701], [6.742, 1.769, 24.091], [7.219, 0.12, 19.81], [10.159, 8.939, 21.652], [8.404, 9.512, 18.276], [0.783, 8.992, 20.081], [5.627, 3.52, 23.799], [9.648, 3.536, 20.252], [1.491, 8.772, 24.081], [0.376, 0.021, 23.792], [0.053, 5.271, 25.608], [5.3, 5.271, 25.612], [1.635, 1.895, 21.947], [5.778, 5.258, 20.359], [9.405, 7.02, 25.186], [8.153, 0.013, 23.605], [7.082, 5.119, 21.861], [7.975, 8.826, 14.009], [1.964, 3.045, 19.642], [8.563, 10.112, 21.49], [2.899, 3.522, 23.602], [9.41, 0.017, 25.185], [8.113, 5.272, 25.559], [8.116, 1.772, 25.56], [3.087, 0.272, 21.514], [2.859, 5.276, 25.555], [4.732, 10.181, 20.538], [2.872, 9.193, 18.17], [6.74, 8.77, 24.089], [2.895, 7.029, 23.599], [0.374, 3.522, 23.793], [2.863, 1.772, 25.554], [4.152, 7.021, 25.184], [5.303, 1.769, 25.611], [6.127, 8.686, 20.231], [0.005, 1.946, 17.938], [8.113, 8.769, 25.562], [7.558, 0.272, 14.678], [2.987, 5.072, 13.695], [1.718, 5.286, 21.907], [10.479, 9.265, 12.583], [0.878, 8.991, 16.517], [6.436, 2.977, 16.741], [6.57, 1.805, 17.986], [9.253, 8.056, 13.092], [10.367, 8.851, 15.294], [6.532, 7.33, 17.362], [4.838, 3.596, 16.814], [4.467, 10.458, 11.291], [1.935, 4.644, 14.775], [7.554, 4.211, 16.946], [0.93, 1.882, 16.585], [0.116, 2.465, 15.132], [1.435, 0.246, 16.35], [9.012, 1.048, 13.661], [8.694, 7.661, 11.567], [4.251, 5.081, 21.72], [6.203, 8.876, 18.091], [1.728, 0.234, 20.056], [4.278, 6.96, 17.703], [3.279, 3.703, 12.588], [10.476, 8.81, 18.01], [6.827, 6.464, 13.237], [2.274, 2.914, 16.945], [1.847, 7.528, 16.468], [3.276, 3.121, 18.45], [8.145, 7.634, 17.178], [2.81, 7.578, 18.018]]}, "structure_after_r2SCAN": {"cell_angstrom": [10.5, 10.5, 31.0], "elements": "O Si Si Si O O O Si O O O Si Si O Si O Si Si Si O Si O O Si O O O Si Si O O O O O Si O O Si O O Si O O O O Si O O Si O O O O Si O Si O O O Si Si O O Si O O O O O O O O Hf O O Hf O O O O Hf O O Hf Hf O Hf O O O Hf O Hf O O O O O Hf O Hf O O O Hf O O Hf O O Hf Hf O O Hf O O O O Hf Hf O O O O Hf O Hf O O Hf O O O Hf O O O Hf O Hf O O Hf V O O V Tc O Tc O V O O O O V O O O O O O O O O O O O O V O V", "tags": "111000111110010001101110010110011100010110000011001010110000011100100001212122111212211222111112212121112212111121222211221111222212112222221121111111111111111111111111111111", "positions_angstrom": [[5.336, 2.311, 11.761], [4.517, 3.66, 11.582], [6.41, 7.37, 9.356], [1.159, 3.825, 6.177], [6.919, 7.622, 6.193], [6.469, 1.469, 6.414], [10.239, 4.276, 10.162], [9.211, 3.722, 11.279], [1.116, 1.132, 13.199], [9.726, 6.839, 13.956], [4.656, 8.004, 13.296], [8.874, 3.632, 6.502], [10.361, 4.846, 8.678], [4.142, 2.123, 18.663], [3.841, 4.795, 5.981], [1.033, 4.197, 7.764], [7.846, 0.888, 7.091], [8.165, 1.117, 10.178], [4.202, 9.31, 10.235], [4.77, 3.497, 5.582], [6.914, 5.648, 11.888], [9.72, 0.691, 10.332], [2.456, 9.365, 13.163], [8.081, 8.376, 7.076], [1.217, 0.791, 8.414], [8.284, 4.823, 11.997], [1.856, 8.238, 7.594], [3.209, 8.051, 12.58], [0.478, 10.482, 9.608], [8.982, 2.022, 6.796], [10.392, 9.069, 9.046], [5.542, 4.829, 11.934], [5.566, 8.504, 10.082], [5.993, 7.459, 15.601], [2.26, 1.358, 7.311], [3.602, 4.779, 7.58], [3.718, 9.927, 8.804], [10.328, 2.048, 13.585], [2.317, 4.683, 5.388], [8.195, 2.698, 10.533], [5.705, 0.759, 11.97], [7.567, 8.204, 8.636], [1.594, 2.268, 6.162], [10.159, 4.002, 5.551], [4.715, 6.122, 5.659], [6.066, 3.047, 6.465], [4.485, 5.667, 14.44], [7.113, 0.432, 11.193], [0.318, 7.854, 8.07], [0.245, 6.421, 8.844], [1.542, 10.367, 10.843], [8.157, 9.908, 6.535], [5.85, 0.388, 13.514], [4.162, 3.597, 8.522], [10.171, 3.159, 12.44], [5.503, 6.929, 14.178], [7.372, 3.883, 5.941], [3.384, 2.216, 8.123], [7.768, 0.681, 8.677], [3.17, 9.232, 7.428], [5.41, 7.195, 6.669], [3.989, 3.886, 10.074], [6.932, 6.313, 10.422], [1.318, 10.239, 12.444], [5.585, 6.609, 8.184], [2.811, 0.039, 6.534], [3.229, 8.22, 10.962], [9.612, 7.793, 6.949], [8.996, 4.578, 7.825], [4.389, 8.449, 6.737], [5.712, 3.369, 8.037], [2.414, 6.672, 12.893], [4.064, 0.384, 25.125], [6.767, 2.505, 15.1], [5.536, 0.385, 23.74], [5.728, 1.894, 20.121], [2.771, 9.141, 25.497], [8.056, 7.383, 23.546], [4.746, 7.572, 20.591], [7.934, 10.793, 16.505], [2.742, 3.949, 21.464], [8.059, 3.884, 23.547], [6.762, 9.374, 21.958], [4.064, 3.884, 25.128], [6.648, 5.637, 24.032], [4.089, 2.404, 21.325], [2.927, 7.17, 21.442], [5.531, 7.385, 23.738], [-0.035, 2.134, 25.548], [-0.036, 9.135, 25.55], [0.111, 2.199, 20.127], [2.206, 9.132, 21.67], [8.075, 3.693, 21.429], [6.777, 2.085, 21.869], [1.914, 7.527, 19.6], [2.81, 0.385, 23.539], [5.212, 9.133, 25.553], [4.043, 4.765, 19.079], [9.316, 3.884, 25.128], [8.048, 8.73, 19.865], [1.397, 5.639, 24.026], [9.665, 0.362, 19.565], [6.55, 3.779, 19.968], [9.293, 1.868, 21.608], [1.401, 2.136, 24.025], [0.28, 7.387, 23.735], [6.489, 6.61, 18.714], [6.651, 2.134, 24.033], [7.123, 0.489, 19.719], [10.073, 9.316, 21.61], [8.343, 9.86, 18.232], [0.7, 9.337, 20.047], [5.536, 3.885, 23.741], [9.589, 3.899, 20.189], [1.4, 9.137, 24.023], [0.285, 0.386, 23.734], [-0.038, 5.636, 25.55], [5.209, 5.636, 25.554], [1.533, 2.246, 21.881], [5.7, 5.605, 20.318], [9.314, 7.385, 25.128], [8.062, 0.378, 23.547], [7.0, 5.492, 21.804], [7.897, 9.045, 14.058], [1.926, 3.386, 19.572], [8.465, 10.476, 21.43], [2.808, 3.887, 23.544], [9.318, 0.382, 25.127], [8.022, 5.637, 25.501], [8.025, 2.137, 25.502], [3.003, 0.624, 21.454], [2.768, 5.64, 25.497], [4.649, 10.537, 20.485], [2.83, 9.52, 18.088], [6.649, 9.135, 24.031], [2.804, 7.394, 23.542], [0.283, 3.887, 23.735], [2.772, 2.137, 25.496], [4.061, 7.386, 25.126], [5.212, 2.134, 25.554], [6.033, 9.046, 20.167], [-0.061, 2.246, 17.877], [8.022, 9.134, 25.504], [7.476, 0.555, 14.658], [2.961, 5.183, 13.694], [1.63, 5.648, 21.845], [10.451, 9.356, 12.612], [0.808, 9.269, 16.479], [6.405, 3.388, 16.583], [6.676, 2.329, 17.889], [9.189, 8.228, 13.216], [10.275, 9.133, 15.262], [6.508, 7.647, 17.328], [4.757, 3.842, 16.657], [4.468, 10.503, 11.264], [1.889, 4.786, 14.762], [7.389, 4.75, 16.681], [0.886, 2.151, 16.544], [0.057, 2.667, 15.077], [1.382, 0.511, 16.311], [8.982, 1.177, 13.62], [8.613, 7.768, 11.718], [4.146, 5.405, 21.604], [6.142, 9.199, 18.01], [1.656, 0.576, 19.989], [4.233, 7.294, 17.655], [3.248, 3.809, 12.588], [10.409, 9.147, 17.969], [6.791, 6.539, 13.249], [2.228, 3.177, 16.877], [1.753, 7.801, 16.452], [3.236, 3.461, 18.37], [8.119, 7.979, 17.14], [2.764, 7.904, 17.978]]}, "run_times": ["melt and quench of 2 cells with the learned potential PET-MAD, 64 runs (174 atoms): 2,580 to 5,944 s each on 4 vCPUs (AMD EPYC, Intel Xeon).", "r²SCAN relaxation, 127 runs (174 atoms): 127 to 1,290 s each on 16 vCPUs (AMD EPYC, Intel Xeon).", "HSE06 single point, 4 runs (174 atoms): 1,443 to 2,003 s each on 16 vCPUs (Intel Xeon)."]}